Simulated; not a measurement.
{"formula": "KOsF6", "space_group": "R-3", "property": "electric field gradients and quadrupole couplings", "method": {"name": "r²SCAN", "program": "dft", "known_error": "These runs use the DFT code's usual PAW data, as the ground state did."}, "notes": ["The gradients are for atoms at rest. Vzz is the tensor's principal value of largest size. A coupling is the size of eQVzz/h, for the isotope's tabulated quadrupole moment Q (Stone, IAEA, INDC(NDS)-0833, 2021).", "Spin–orbit coupling is left out, which can move the gradients at and beside Os. In our tests it moved some heavy elements' by next to nothing, and Bi's in Bi₂Se₃ by over half.", "We haven't compared a gradient at Os with measurement, so the known error doesn't cover it.", "The gradients are those of the magnetic state, whose order, uneven filling of the orbitals or slight distortion can give a site a gradient or an asymmetry that the structure's symmetry forbids. Where it makes a site's atoms differ, the largest is given. An NQR line leaves out the hyperfine field of that order, which would split it.", "The gradient at Os depends on how its open d shell is filled, which spin–orbit coupling, left out here, can change. In our tests on four salts of Fe with nearly degenerate d orbitals, the splittings were mostly 1.6 to 3 times too large.", "The remaining notes are on the crystal's structure and ground state.", "With spin–orbit coupling a gap in r²SCAN is usually too narrow, so it needn't be nearer the real one than the gap without.", "The magnetic orders were compared without spin–orbit coupling, which is strong on Os, and can change which is lowest.", "r²SCAN can choose the wrong magnetic order, or give one to a crystal that really has none."], "caution": "The crystal's structure or ground state is in some doubt; see the notes after the results.", "structure": {"cell": {"a": 7.423, "c": 7.359}, "sites": [["K", "3a", 0, 0, 0], ["Os", "3b", 0, 0, 0.5], ["F", "18f", 0.0627, 0.2284, 0.6529]], "relaxed_in": "r²SCAN", "starting_structure": "a measured one from the Crystallography Open Database"}, "values": {"sites": {"K": {"Vzz_1e21_V_per_m2": 1.16, "asymmetry": 0.0, "isotope": "39K", "quadrupole_coupling_size_MHz": 1.69, "highest_NQR_line_MHz": 0.847}, "Os": {"Vzz_1e21_V_per_m2": -3.29, "asymmetry": 0.0, "Vzz_axis": "along c", "isotope": "189Os", "quadrupole_coupling_size_MHz": 68.4, "highest_NQR_line_MHz": 34.2}, "F": {"Vzz_1e21_V_per_m2": 13.7, "asymmetry": 0.09}}}, "ground_state": {"method": "r²SCAN", "program": "dft", "energy_above_hull_meV_per_atom": 0, "magnetic_order": "antiferromagnetic"}, "notes_on_the_results": {"notes": ["By Löwdin's projections in the DFT code, Os's d orbitals hold 5.35 electrons, and dxy + dx²−y² − (dxz + dyz)/2 − dz² is +0.02, with z along the axis of Vzz. These counts move charge from anions to cations, so they compare only between sites with like neighbours, and to about 0.03 electron. A positive imbalance makes Vzz more positive, but uneven p orbitals, which aren't counted, often outweigh it.", "The remaining notes are on the crystal's structure and ground state.", "Without a U, the gap in r²SCAN of a compound with moments on an open d shell can be several times too narrow."]}, "run_times": {"this_property": ["r²SCAN single point with electric field gradients (16 atoms, 162 k-points, spin-polarised): 39 s on 4 vCPUs (Intel Xeon).", "r²SCAN single point (16 atoms, 162 k-points, spin-polarised): 13 s on 16 vCPUs (AMD EPYC).", "Together these used 6.1 vCPU-minutes."]}}